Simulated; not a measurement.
{"formula": "SrRh2P2", "space_group": "I4/mmm", "property": "surface energy and work function", "of": {"face": "(0 0 1)", "terminations": ["Sr, with P at 1.71 Å beneath it as cut", "P, with 2 Rh at 1.29 Å beneath it as cut"]}, "method": {"name": "r²SCAN on a slab", "program": "dft", "known_error": "In our r²SCAN tests, work functions were 0.2 eV too low on average and up to 0.7 (37 faces of 16 crystals), and five elements' mean surface energies within 21% of measurement; compounds' are untested."}, "notes": ["Those differ slightly, which adds to the error of any difference between the runs, and can by itself fail a check.", "The surface stress is rough: in our test on one face of a metal, it went from 0.8 to 1.9 N/m with the mesh and the thickness.", "The cut breaks 25.9 Sr–P (3.26 Å) bonds per nm², for the two new faces together.", "The slab's two sides differ, so its energy and stress are their means, and any pair of numbers is in the order of the terminations.", "The slab is bare and stoichiometric. A learned potential (PET-OMat) chose its cut and starting positions, from which r²SCAN relaxed it, with its middle held. A reconstruction may have been missed, and no other thickness was tried.", "The remaining notes are on the crystal's structure and ground state.", "A real form can lie above another if it is made at high pressure or temperature. DFT can also misrank two forms, as r²SCAN puts rutile above anatase, and hcp Co above bcc."], "values": {"mean_surface_energy_J_per_m2": 0.84, "work_function_eV": [3.06, 4.78], "mean_tensile_surface_stress_averaged_over_directions_N_per_m": 0.6, "outer_atoms_move_out_from_slab_middle_A": [{"Sr": -0.25}, {"P": 0.0}]}, "structure": {"cell": {"a": 3.927, "c": 11.966}, "sites": [["Sr", "2a", 0, 0, 0], ["Rh", "4d", 0, 0.5, 0.25], ["P", "4e", 0, 0, 0.3574]], "relaxed_in": "r²SCAN", "starting_structure": "a calculated one from the Materials Project", "slab": {"atoms": 15, "thickness_A": 17.9, "surface_cell": {"a": 3.93, "b": 3.93, "gamma": 90.0}}}, "ground_state": {"method": "r²SCAN", "program": "dft", "energy_above_hull_meV_per_atom": 50, "magnetic_order": "none"}, "notes_on_the_results": {"notes": ["Another cut of this face gives 0.77 J/m².", "The remaining notes are on the crystal's structure and ground state.", "The crystal lies 50 meV per atom above another structure of this formula, one built by analogy with a form of SrIr₂P₂, in space group P3_221."]}, "run_times": {"this_property": ["The learned potential PET-OMat, first guess at the structure, which DFT may not use (5 atoms): 7 s on 4 vCPUs (Intel Xeon).", "The learned potential PET-OMat, screening and relaxations of candidate slabs, 3 runs (at most 112 atoms): from 36 s (1 face) to 3.2 min (12 faces) on 16 vCPUs (AMD EPYC), summing to 4.5 min.", "r²SCAN relaxation in a fixed cell, 5 runs (cell with vacuum): from 18 s (15 atoms, 100 k-points, 4 steps) to 82 s (30 atoms, 50 k-points, 4 steps) on 16 vCPUs (AMD EPYC), summing to 4.1 min.", "r²SCAN single point, 4 runs: from 37 s (5 atoms, 2,156 k-points) to 72 s (5 atoms, 2,268 k-points) on 4 vCPUs (AMD EPYC), summing to 3.9 min.", "r²SCAN single point, 5 runs: from 25 s (10 atoms, 1,100 k-points) to 92 s (40 atoms, 63 k-points, cell with vacuum) on 16 vCPUs (AMD EPYC), summing to 4.8 min.", "r²SCAN single point (30 atoms, 100 k-points, cell with vacuum): 91 s on 16 vCPUs (AMD EPYC).", "Together these used 4.2 vCPU-hours.", "These runs were for 5 cuts of its faces together."]}}